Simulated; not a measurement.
{"formula": "La3AlTe6", "space_group": "Cmc2_1", "property": "band gap under pressure", "method": {"name": "r²SCAN+rVV10, from cells of slightly less and more volume with the shape and atoms relaxed, at 0 K", "program": "dft", "known_error": "In our tests of r²SCAN on nine mostly stiff crystals without moments, the gap's dE/d ln V was on average 1.0 eV from the measured one and its dE/dP 7 meV per GPa, though a soft crystal's error per GPa can be many times that."}, "notes": ["The slopes leave out spin–orbit coupling, which can change them.", "The remaining notes are on the crystal's structure and ground state.", "The gap in r²SCAN+rVV10 is typically 20 to 30% too narrow, by our tests.", "With spin–orbit coupling a gap in r²SCAN+rVV10 is usually too narrow, so it needn't be nearer the real one than the gap without."], "caution": "The crystal's structure or ground state is in some doubt; see the notes after the results.", "values": {"gap_slope_with_pressure_meV_per_GPa": -65.0, "gap_slope_with_log_volume_eV": 2.61, "least_direct_gap_slope_with_log_volume_eV": 2.0, "hydrostatic_bulk_modulus_GPa": 40.2}, "structure": {"cell": {"a": 12.517, "b": 15.355, "c": 7.452}, "sites": [["La", "4a", 0, 0.0986, 0], ["La", "8b", 0.1807, 0.4026, 0.1063], ["Al", "4a", 0, 0.2975, 0.647], ["Te", "4a", 0, 0.2789, 0.2981], ["Te", "4a", 0, 0.458, 0.7836], ["Te", "8b", 0.1626, 0.0357, 0.3024], ["Te", "8b", 0.1676, 0.2359, 0.8146]], "relaxed_in": "r²SCAN+rVV10", "starting_structure": "a calculated one from the Alexandria database"}, "ground_state": {"method": "r²SCAN+rVV10", "program": "dft", "energy_above_hull_meV_per_atom": 30, "band_gap_eV": 1.48, "band_gap_with_spin_orbit_eV": 1.31, "magnetic_order": "none"}, "notes_on_the_results": {"notes": ["With 2% less and more volume (steps of 0.02 in ln V), and the shape and atoms relaxed, the pressure changes by +0.84 and −0.77 GPa, which is a bulk modulus of 40.2 GPa. Each 1% of volume changes a by 0.26%, b by 0.39% and c by 0.35%.", "The r²SCAN+rVV10 gap changes by −55 meV when squeezed and by +50 meV when stretched, so dE/d ln V is 2.61 eV and dE/dP is −65.0 meV per GPa.", "The least direct gap changes by −41 meV when squeezed and by +39 meV when stretched, so its dE/d ln V is 2.00 eV and its dE/dP is −49.7 meV per GPa.", "The remaining notes are on the crystal's structure and ground state.", "The ground state's band edges weren't searched for again with spin–orbit coupling, so its gap with that may be too wide."]}, "run_times": {"this_property": ["r²SCAN+rVV10 relaxation in a fixed cell, 6 runs (20 atoms, 54 k-points): from 36 s (3 steps) to 60 s (4 steps) on 16 vCPUs (AMD EPYC), summing to 5.0 min.", "r²SCAN+rVV10 single point with band energies, 3 runs (20 atoms, 3×3×3 k-mesh, bands at 22 k-points): 15 to 21 s each on 16 vCPUs (AMD EPYC), summing to 51 s.", "Together these used 93 vCPU-minutes."]}}